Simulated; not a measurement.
{"formula": "Mn2Fe4Al2C", "space_group": "P4/mmm", "property": "relaxed structure and formation energy", "method": {"name": "r²SCAN", "program": "dft", "known_error": "On magnetic metals in our tests, it missed measured formation enthalpies by 0.08 eV per atom and volumes by 2% on average. Its competing phases and elements may have used any of our builds. Put on one zero, their energies agreed within 0.13 meV per atom in nine of ten, but about one magnetic run in fifty ended in another state."}, "notes": ["A learned potential took the relaxation's first steps, and DFT finished it. No distortion of lower symmetry was looked for, except any that an order of spins or orbitals brings, so the crystal may be unstable against one.", "The hull is built from a list of measured and predicted phases of these elements, in the same method. Most of those were relaxed by a learned potential and then loosely by DFT, which in a few left the potential's cell as it was.", "In our tests the cohesive energies of 22 transition metals missed by 0.4 eV per atom on average, and a compound carries its elements' errors in proportion.", "The states at the Fermi level are averaged over about 0.1 eV.", "A label such as Fe1 counts that element's sites, in the structure's order.", "Our list of phases has no other structure of this formula, so none was compared.", "r²SCAN puts the magnetic metals Cr, Fe and Co too low in energy beside many of their compounds, so one that has been made can seem unstable, most of all where that element is among its competing phases. In our tests, the formation energies of CoSb, Co₂P, Zr₂Co, HfCo₂, FeGe, FeSi and Cr₃Si lay about 0.1 to 0.2 eV per atom above measured ones, but those of Pt's alloys with Cr or Fe (CrPt₃, FePt, FePt₃ and Fe₃Pt) lay about as far below.", "r²SCAN can give a metal moments that are too large, or that the real one lacks, and can choose the wrong order."], "values": {"formation_energy_eV_per_atom": -0.139, "energy_above_hull_meV_per_atom": 41, "cohesive_energy_eV_per_atom": 4.57, "band_gap_eV": 0.0, "states_at_fermi_level_per_eV_per_atom": 0.66, "unenhanced_sommerfeld_coefficient_mJ_per_K2_per_mol_of_atoms": 1.57, "density_g_per_cm3": 6.18, "volume_Å3_per_atom": 11.92, "magnetic_order": "ferromagnetic", "kind_of_order_is_decided_in_this_method": true, "net_moment_μB_per_formula_unit": 15.62, "dimensions_of_bonding": 3, "is_polar": false, "nearest_neighbours_Å": {"Fe–C": 1.91, "Mn–C": 2.0, "Fe–Fe": 2.47, "Fe–Al": 2.54}, "neighbours": {"Mn": "2 C at 2.00 Å (180° apart), 4 Al at 2.69 Å, 4 Fe at 2.76 Å and 4 Mn at 2.82 Å", "Fe1": "8 Fe (4 at 2.47 and 4 at 2.82 Å) and 4 Al at 2.54 Å [distorted cuboctahedron]", "Fe2": "1 C at 1.91 Å, 5 Fe (4 at 2.47 and 1 at 2.91 Å), 4 Mn at 2.76 Å and 4 Al at 2.82 Å", "Al": "8 Fe (4 at 2.54 and 4 at 2.82 Å) and 4 Mn at 2.69 Å", "C": "2 Fe at 1.91 Å and 4 Mn at 2.00 Å [CFe₂Mn₄ octahedron]"}, "shortest_distances_of_other_pairs_Å": {"Al–Al": 3.13}, "lowest_mixture_of_other_formulas": [{"formula": "Fe3Al", "space_group": "R-3m", "share_of_atoms": 0.593, "formation_energy_eV_per_atom": -0.188, "structure_is_from": "our own calculations"}, {"formula": "Mn2AlC", "space_group": "P6_3/mmc", "share_of_atoms": 0.296, "formation_energy_eV_per_atom": -0.203, "structure_is_by_analogy": true}, {"formula": "Mn2C", "space_group": "Pnnm", "share_of_atoms": 0.111, "formation_energy_eV_per_atom": -0.077, "structure_is_by_analogy": true}], "energy_above_that_mixture_meV_per_atom": 41}, "structure": {"cell": {"a": 3.992, "c": 6.73}, "sites": [["Mn", "2e", 0, 0.5, 0.5], ["Fe", "2f", 0, 0.5, 0], ["Fe", "2g", 0, 0, 0.2162], ["Al", "2h", 0.5, 0.5, 0.2326], ["C", "1b", 0, 0, 0.5]], "relaxed_in": "r²SCAN", "before_relaxation": {"source": "a calculated one, made by putting other elements into a structure from the Materials Project or the Crystallography Open Database and relaxing it with the learned potential PET-OMat", "space_group": "P4/mmm", "cell": {"a": 3.84, "c": 6.936}, "sites": [["Mn", "2e", 0, 0.5, 0.5], ["Fe", "2f", 0, 0.5, 0], ["Fe", "2g", 0, 0, 0.2222], ["Al", "2h", 0.5, 0.5, 0.2426], ["C", "1b", 0, 0, 0.5]]}}, "notes_on_the_results": {"notes": ["The formation energy is relative to antiferromagnetic δ-Mn (lower in r²SCAN than its usual form), ferromagnetic bcc Fe, fcc Al and graphite."]}, "run_times": {"relaxation_and_ground_state": ["The learned potential PET-OMat, first guess at the structure, which DFT may not use (9 atoms): 6 s on 4 vCPUs (AMD EPYC).", "r²SCAN single point, 23 runs: from 8 s (9 atoms, 100 k-points, spin-polarised) to 32 s (18 atoms, 196 k-points, spin-polarised, light settings) on 4 vCPUs (AMD EPYC), summing to 7.5 min.", "r²SCAN single point, 8 runs (18 atoms, spin-polarised): from 12 s (200 k-points, light settings) to 16 s (392 k-points) on 16 vCPUs (AMD EPYC), summing to 1.8 min.", "r²SCAN relaxation, 5 runs (spin-polarised): from 12 s (9 atoms, 384 k-points, 6 steps) to 30 s (18 atoms, 192 k-points, 7 steps) on 16 vCPUs (AMD EPYC), summing to 1.8 min.", "r²SCAN single point (9 atoms, 384 k-points, spin-polarised, light settings): 32 s on 4 vCPUs (AMD EPYC).", "r²SCAN single point with band energies (9 atoms, 810 k-points, bands at 205 k-points, spin-polarised): 16 s on 16 vCPUs (AMD EPYC).", "Together these used 93 vCPU-minutes."]}}